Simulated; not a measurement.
{"formula": "ZnS", "space_group": "P3m1", "property": "pair of antisites", "of": {"defect": "S and Zn on each other's sites", "ends_as": "another defect, in which an exchanged atom lies far from the site that it was given", "charge": 0}, "method": {"name": "r²SCAN supercell, relaxed in a fixed cell", "program": "dft", "known_error": "It wasn't checked against measurement; in our tests larger cells changed it by up to 0.52 eV, and may change it by more where the two atoms aren't neighbours or leave their sites."}, "notes": ["Two nearby atoms of unlike elements, from among S and Zn, were exchanged in a supercell of 140 atoms that repeats every 10.1 Å, and all atoms were relaxed in the fixed cell.", "Only the neutral defect was calculated, though in a crystal with a gap a charged one may cost less.", "An element's sites are numbered in the order in which the structure lists them.", "The remaining notes are on the crystal's structure and ground state.", "The gap in r²SCAN is typically 20 to 30% too narrow, by our tests."], "structure": {"cell": {"a": 3.81, "c": 31.133}, "sites": [["Zn", "1a", 0, 0, 0], ["Zn", "1a", 0, 0, 0.2002], ["Zn", "1a", 0, 0, 0.4004], ["Zn", "1a", 0, 0, 0.7002], ["Zn", "1b", "1/3", "2/3", 0.1001], ["Zn", "1b", "1/3", "2/3", 0.5003], ["Zn", "1b", "1/3", "2/3", 0.8001], ["Zn", "1c", "2/3", "1/3", 0.3003], ["Zn", "1c", "2/3", "1/3", 0.6002], ["Zn", "1c", "2/3", "1/3", 0.9001], ["S", "1a", 0, 0, 0.0749], ["S", "1a", 0, 0, 0.2751], ["S", "1a", 0, 0, 0.4753], ["S", "1a", 0, 0, 0.7751], ["S", "1b", "1/3", "2/3", 0.1752], ["S", "1b", "1/3", "2/3", 0.5752], ["S", "1b", "1/3", "2/3", 0.8751], ["S", "1c", "2/3", "1/3", 0.3753], ["S", "1c", "2/3", "1/3", 0.6752], ["S", "1c", "2/3", "1/3", 0.975]], "relaxed_in": "r²SCAN", "starting_structure": "a calculated one from the Materials Project"}, "values": {"energy_to_exchange_two_nearby_atoms_eV": 7.28}, "ground_state": {"method": "r²SCAN", "program": "dft", "energy_above_hull_meV_per_atom": 0, "magnetic_order": "none"}, "notes_on_the_results": {"notes": ["The cheapest pair that stays exchanged is S8–Zn2 (5.88 Å), whose exchange takes 7.28 eV.", "The exchanged S ends 1.2 Å from the site that it was given, so the energy is that of what the swap turns into, and not of a plain pair of antisites. The distances that shorten by 0.4 Å or more, to under 3.6 Å, are 2 S–Zn from 3.82 to 2.29 Å, 1 S–Zn from 3.81 to 2.60 Å, 1 S–Zn from 3.90 to 2.83 Å, 2 Zn–Zn from 3.81 to 3.21 Å, 1 Zn–Zn from 3.81 to 3.37 Å, 2 S–Zn from 3.81 to 3.35 Å and 4 more, which may include new bonds. In all, 2 S and 1 Zn move by 1.0 to 1.3 Å.", "The crystal's gap in r²SCAN is 2.72 eV, and the swap leaves 4.0 electrons in it, about 0.6 eV above the valence band, and 2.0 empty states in it, about 2.1 eV above the valence band.", "A learned potential (PET-OMat) gave DFT its first guesses. It also pushed the atoms around this pair to look for other minima, and the lowest that it reached in that way led DFT to the form that counts. Also relaxed: S2–Zn2 (2.33 Å), 0.22 eV higher; S3–Zn3 (2.33 Å), 0.24 eV higher; S1–Zn1 (2.33 Å), 0.27 eV higher; S9–Zn9 (2.33 Å), 0.28 eV higher; S4–Zn4 (2.33 Å), 0.28 eV higher; S6–Zn6 (2.33 Å), 0.28 eV higher; S7–Zn7 (2.33 Å), 0.28 eV higher; S10–Zn10 (2.33 Å), 0.28 eV higher; S8–Zn8 (2.34 Å), 0.32 eV higher; S5–Zn5 (2.34 Å), 0.32 eV higher; S8–Zn2 (5.88 Å) from its first guess, 0.34 eV higher; S6–Zn3 (5.87 Å), 0.38 eV higher; and 4 more. S1–Zn5 (2.33 Å), S2–Zn8 (2.33 Å), S10–Zn1 (2.33 Å), S4–Zn7 (2.33 Å), S6–Zn9 (2.33 Å), S7–Zn10 (2.33 Å), S9–Zn4 (2.33 Å), S3–Zn6 (2.33 Å), S5–Zn2 (2.33 Å), S8–Zn3 (2.33 Å), S2–Zn3 (3.90 Å) and S1–Zn2 (3.90 Å) don't count, since on relaxing one of the two atoms goes back to its own site. But the exchange of S1–Zn5 (2.33 Å) then leaves another defect, with an atom of S 1.6 Å from the nearest S site. That takes only about 5.7 eV, on the relaxation's k-points and with no further check, so the crystal may disorder more easily than its swap suggests. Further pairs were relaxed only with that potential, which puts S7–Zn5 (7.97 Å), S4–Zn1 (7.97 Å), S9–Zn10 (7.97 Å) and 13 more higher, though it can misrank them, but can't rule out S8–Zn6 (4.47 Å), S9–Zn7 (4.47 Å), S6–Zn4 (4.47 Å) and 21 more."]}, "run_times": {"this_property": ["Choice of a supercell, 2 runs: 2 s each on 16 vCPUs (AMD EPYC).", "The learned potential PET-OMat, relaxations of a supercell with an antisite pair, 2 runs (140 atoms): 5.2 min (12 defect positions) and 5.8 min (56 defect positions) on 16 vCPUs (AMD EPYC).", "r²SCAN relaxation in a fixed cell, 41 runs (140 atoms, 4 k-points): from 64 s (6 steps) to 6.5 min (16 steps) on 16 vCPUs (Intel Xeon), summing to 2.0 h.", "r²SCAN single point, 82 runs: from 18 s (20 atoms, 63 k-points) to 4.0 min (140 atoms, 4 k-points, spin-polarised) on 16 vCPUs (Intel Xeon), summing to 2.8 h.", "r²SCAN single point (20 atoms, 28 k-points): 25 s on 4 vCPUs (Intel Xeon).", "Together these used 80 vCPU-hours.", "Its runs, timed or not, include those on the perfect crystal."]}}